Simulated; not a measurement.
{"formula": "CrMnFe14", "space_group": "Cmmm", "property": "magnetocrystalline anisotropy and orbital moments", "method": {"name": "r²SCAN with spin–orbit coupling, in the projected form, by second variation, summed by tetrahedra, without the spins' canting", "program": "dft", "known_error": "On 20 ferromagnetic metals in our tests, given their measured structures and orders, it had the measured easy direction for 16 and the anisotropy constant within a factor of two for 10, but another order can reverse its sign. r²SCAN has no unique form for spins that can tilt. On 60 random magnets with small cells, in the DFT code but with smearing, older PAW data and coarser k-meshes, the spin–orbit part in its multicollinear form, which we trust less, differed from the projected form's by a median of 21%, and had the other sign for 6."}, "notes": ["These values belong to the calculated collinear order, which may well not be the real one, and another order would have others.", "The anisotropy field is 2K/M, the magnetic hardness is √(K/μ₀M²), and the bound on the energy product is for a coercivity as large as that field.", "The anisotropy is for 0 K, and includes the dipolar energy. We haven't tested the orbital moments against measurements.", "The remaining notes are on the crystal's structure and ground state.", "r²SCAN puts the magnetic metals Cr, Fe and Co too low in energy beside many of their compounds, so one that has been made can seem unstable, most of all where that element is among its competing phases.", "r²SCAN can give a metal moments that are too large, or that the real one lacks, and can choose the wrong order."], "structure": {"cell": {"a": 5.753, "b": 8.128, "c": 8.143}, "sites": [["Cr", "2a", 0, 0, 0], ["Mn", "2b", 0.5, 0, 0], ["Fe", "2c", 0.5, 0, 0.5], ["Fe", "2d", 0, 0, 0.5], ["Fe", "4e", 0.25, 0.25, 0], ["Fe", "4f", 0.25, 0.25, 0.5], ["Fe", "8n", 0, 0.2531, 0.2481], ["Fe", "8o", 0.2506, 0, 0.2574]], "relaxed_in": "r²SCAN", "starting_structure": "a calculated one from the Alexandria database"}, "values": {"anisotropy_constant_MJ_per_m3": 0.092, "anisotropy_energy_meV_per_magnetic_atom": 0.0069, "easy_axis": "c", "hard_axis": "a", "direction_is_clear_of_the_k_point_error": true, "anisotropy_field_T": 0.1, "magnetic_hardness_parameter": 0.15, "bound_on_the_energy_product_kJ_per_m3": 176, "spin_magnetisation_T": 2.24, "orbital_moments_μB": {"spins along c": {"Cr": -0.019, "Mn": 0.008, "Fe1": 0.046, "Fe2": 0.044, "Fe3": 0.045, "Fe4": 0.048, "Fe5": 0.047, "Fe6": 0.05}, "spins along b": {"Cr": -0.018, "Mn": 0.001, "Fe1": 0.049, "Fe2": 0.047, "Fe3": 0.051, "Fe4": 0.048, "Fe5": 0.048, "Fe6": 0.045}}}, "ground_state": {"method": "r²SCAN", "program": "dft", "energy_above_hull_meV_per_atom": 40, "magnetic_order": "ferrimagnetic"}, "notes_on_the_results": {"notes": ["In the calculated order, spins are parallel out to 2.47 Å, and opposed in all of the Cr–Fe3 pairs at 2.49 Å and in none of the Fe1–Fe4 pairs at 2.49 Å. An element's sites are numbered as they come in the structure. The real crystal's pattern can be another.", "Spin–orbit coupling is added to the collinear state by second variation. In r²SCAN the spin moments within atomic spheres are Cr −2.83, Mn 3.17, Fe1 2.75, Fe2 2.71, Fe3 2.65, Fe4 2.85, Fe5 2.74, Fe6 2.78 μB. The magnetic atoms are taken to be those of Cr, Mn, Fe1, Fe2, Fe3, Fe4, Fe5 and Fe6.", "The easiest direction is c. Spins along b cost 0.0069 meV per magnetic atom more, and along a, the hardest, 0.0171. The barrier between the first two is K = 0.092 MJ/m³, to within about 0.019 from the k-points and how they are summed.", "In meV per magnetic atom, the energy along b less that along c is made of +0.0124 from spin–orbit coupling in second variation with smearing, −0.0028 from removing the smearing and −0.0027 from the dipolar fields between the atoms (without a sample's shape). Half the change in each element's spin–orbit energy is Cr +0.0007, Mn +0.0093, Fe +0.0023. That splits what two elements cause together equally between them, and would add up to the first part if second order were exact.", "Orbital moments are means over a site's atoms, projected on orthogonalised (Löwdin) atomic orbitals, in second variation, and positive where parallel to the atom's spin.", "The dipolar part is summed over the spin density of the run without spin–orbit coupling. It leaves out each atom's field on itself, taking an atom to be all the points that lie nearest to it. With touching spheres as the atoms, it would be −0.0026 meV per magnetic atom, in place of −0.0027.", "In its projected form, r²SCAN sees the spin density only along the direction that is being tested, so a tilt of the spins away from that direction has no exchange field. Symmetry lets the spins cant when they lie along some of these directions. The projected form leaves out the energy of that canting, which can exceed the whole anisotropy, and reverse its sign.", "The finest k-mesh has 2,048 points. The directions' energies are summed on it by tetrahedra, which have no smearing but converge more slowly with the k-mesh. The density, the spin and orbital moments and the elements' shares have a Gaussian smearing of 0.1 eV. The PAW data and the cutoff, of 561 eV, are the defaults of the DFT code."]}, "run_times": {"this_property": ["r²SCAN single point (16 atoms, 256 k-points, spin-polarised): 51 s on 8 vCPUs (Intel Xeon).", "NumPy and SciPy, dipolar sum over the spin density: 9 s on 8 vCPUs (Intel Xeon).", "r²SCAN single point with force-theorem magnetic anisotropy, continued from the converged state (16 atoms, 256 k-points, 2,048-point k-mesh for the non-self-consistent bands, spin-polarised): 8.2 min on 8 vCPUs (Intel Xeon).", "Together these used 74 vCPU-minutes."]}}